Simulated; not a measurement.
{"formula": "PbGa2UCl8", "space_group": "P2/m", "property": "effective masses", "method": {"name": "r²SCAN+rVV10 without spin–orbit coupling or phonons, as the bare bands' conductivity masses, averaged over each edge's carriers at 300 K", "program": "The DFT code and BoltzTraP2 26.3.1"}, "notes": ["A carrier's mass is the harmonic mean over directions.", "The distance to the next band is the least at one k-point, among the states within 0.1 eV of the edge.", "A density-of-states mass is that of one band with both spins which would hold as many carriers.", "The moments are held in their order, which a real crystal may have lost at 300 K. Another order, even of nearly the same energy, can halve or double a heavy mass.", "Values are capped at 50 mₑ. A heavier mass is only rough, and the interpolation's noise can make it far too light.", "In reality an actinide's 5f bands are much changed by spin–orbit coupling and by correlation, which are left out, so the figures for any edge that is made of them are only a rough guide.", "Coordinates of k are in the reciprocal axes of the conventional cell.", "The remaining notes are on the crystal's structure and ground state.", "A partly filled 5f shell has several states in r²SCAN, and a calculation can end in one that is up to 0.1 eV per atom above the lowest, with another gap and another ranking of the magnetic orders. In our tests against measurement, r²SCAN bound uranium's fluorides and chlorides too strongly, by 0.06 to 0.24 eV per atom, and most at its highest valences.", "The ground state's moments on uranium are the spins alone, without the orbital moments that spin–orbit coupling brings. The real moments on uranium, and their order, may be quite different, or they may vanish.", "r²SCAN puts the filled 5f levels of uranium too high and the empty ones too low, so the real gap may be much wider than r²SCAN's, as it was by 1.5 to 2 eV in our tests of three dioxides.", "With spin–orbit coupling a gap in r²SCAN+rVV10 is usually too narrow, so it needn't be nearer the real one than the gap without.", "r²SCAN+rVV10 can choose the wrong magnetic order, or give one to a crystal that really has none."], "caution": "Some of these results are doubtful; see the notes after them.", "values": {"electron_mass_mₑ": 21, "electron_masses_by_direction_mₑ": {"along [101]": 10, "at 7° from [10−1]": 36, "along b": "over 50"}, "electron_mass_within_layers_mₑ": 18, "electron_density_of_states_mass_mₑ": 10, "effective_density_of_conduction_states_at_300_K_per_cm3": 7.9e+20, "conduction_bottom_at": "zone-boundary point k = (0, 0, 0.5)", "distance_to_the_next_conduction_band_of_its_spin_eV": 0.02, "distance_to_the_conduction_bottom_of_the_other_spin_eV": 0.8, "hole_mass_mₑ": 38, "hole_masses_by_direction_mₑ": {"at 11° from a": 17, "along b": "over 50", "at 11° from the normal to the ab plane": "over 50"}, "hole_mass_within_layers_mₑ": "over 50", "hole_density_of_states_mass_mₑ": 9.2, "effective_density_of_valence_states_at_300_K_per_cm3": 7e+20, "valence_top_at": "zone-boundary point k = (0.5, 0.5, −0.5)", "distance_to_the_next_valence_band_of_its_spin_eV": 0.0, "distance_to_the_valence_top_of_the_other_spin_eV": 0.4}, "structure": {"cell": {"a": 6.919, "b": 8.596, "c": 6.185, "beta": 94.67}, "sites": [["Pb", "1a", 0, 0, 0], ["Ga", "2l", 0.5, 0.2332, 0.5], ["U", "1b", 0, 0.5, 0], ["Cl", "2m", 0.2459, 0, 0.3937], ["Cl", "2n", 0.2061, 0.5, 0.3625], ["Cl", "4o", 0.2299, 0.2688, 0.8823]], "relaxed_in": "r²SCAN+rVV10", "starting_structure": "a calculated one from the Alexandria database"}, "ground_state": {"method": "r²SCAN+rVV10", "program": "dft", "energy_above_hull_meV_per_atom": 140, "magnetic_order": "ferromagnetic", "kind_of_order_is_decided_in_this_method": false}, "notes_on_the_results": {"notes": ["Electrons, whose edge lies at the zone-boundary point k = (0, 0, 0.5): 10.1 mₑ along [101], 36.4 at 7° from [10−1] and 66 along b, with a harmonic mean of 21.1. Within the layers the mass runs from 10.1 mₑ along [101] to 66 along b, with a harmonic mean of 17.5, or 16.8 with the heavier counted as 50. Their density-of-states mass, that of one band with both spins which would hold as many carriers as all their valleys do, is 9.99 mₑ. At the edge's own wavevector, the next band of its spin lies 0.11 eV higher. Among the states within 0.1 eV of the edge, that vertical distance falls to about 0.02 eV. The other spin's edge lies about 0.80 eV higher.", "Holes, whose edge lies at the zone-boundary point k = (0.5, 0.5, −0.5): 17.4 mₑ at 11° from a, 83 along b and 100 at 11° from the normal to the ab plane, with a harmonic mean of 37.8. Within the layers the mass runs from 39.3 mₑ along [101] to 83 along b, with a harmonic mean of 53, or 44.0 with the heavier counted as 50. Their density-of-states mass, that of one band with both spins which would hold as many carriers as all their valleys do, is 9.16 mₑ. At the edge's own wavevector, the next band of its spin lies 0.17 eV lower. Among the states within 0.1 eV of the edge, that vertical distance falls to zero. The other spin's edge lies about 0.40 eV lower.", "HSE06 puts the valence top at zone-boundary point k = (0.5, 0.5, 0), so the holes' masses may differ from these.", "The gap of these bands, 1.07 eV, is well under HSE06's, 2.59, so their edges may be other states than the real ones, or have other shapes.", "The remaining notes are on the crystal's structure and ground state.", "The crystal's relaxation moved far from the starting structure.", "The magnetic order is undecided, since the lowest states are too close to rank with confidence.", "The magnetic order is in doubt, since the runs that ranked the orders may have filled the orbitals differently."], "on_the_method": {"known_error": "We have no test on magnets or on bands as narrow as its electrons' and holes', whose masses depend strongly on the functional, and whose real carriers often hop as small polarons."}}, "run_times": {"this_property": ["r²SCAN+rVV10 single point with band energies, 4 runs (12 atoms, 96 k-points, spin-polarised): from 50 s (bands at 48 k-points) to 77 s (bands at 320 k-points) on 16 vCPUs (Intel Xeon), summing to 3.8 min.", "BoltzTraP2, band interpolation and Boltzmann transport (12 atoms, 7 bands, 171 irreducible k-points): 3 s on 4 vCPUs (AMD EPYC).", "Together these used 62 vCPU-minutes."]}}